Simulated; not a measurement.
{"formula": "Ti3Rh2Au", "space_group": "P4/mmm", "property": "relaxed structure and formation energy", "method": {"name": "r²SCAN", "program": "our DFT code", "known_error": "On alloys and other crystals with few anions or none in our tests, it missed measured formation enthalpies by 0.05 eV per atom and volumes by 1.5% on average. Its competing phases and elements may have used any of our builds. Put on one zero, their energies agreed within 0.13 meV per atom in nine of ten, but about one magnetic run in fifty ended in another state."}, "notes": ["A learned potential took the relaxation's first steps, and DFT finished it. No distortion of lower symmetry was looked for, except any that an order of spins or orbitals brings, so the crystal may be unstable against one.", "The values with spin–orbit coupling rest on a further run, with no atom moved and the spins started along c. All the others leave it out. In our tests on six compounds, our DFT code and VASP differed by 0.01 eV per atom on average in the coupling's effect on the formation energy.", "The hull is built from a list of measured and predicted phases of these elements, in the same method. Most of those were relaxed by a learned potential and then loosely by DFT, which in a few left the potential's cell as it was.", "In our tests the cohesive energies of 22 transition metals missed by 0.4 eV per atom on average, and a compound carries its elements' errors in proportion.", "The states at the Fermi level are averaged over about 0.1 eV.", "A label such as Ti1 counts that element's sites, in the structure's order.", "The formation energy is relative to ω-Ti (lower in r²SCAN than its usual form), fcc Rh and fcc Au.", "Our list of phases has no other structure of this formula, so none was compared.", "r²SCAN can give a metal moments that are too large, or that the real one lacks, and can choose the wrong order."], "structure": {"cell": {"a": 2.953, "c": 10.683}, "sites": [["Ti", "1a", 0, 0, 0], ["Ti", "2g", 0, 0, 0.3162], ["Rh", "2h", 0.5, 0.5, 0.149], ["Au", "1d", 0.5, 0.5, 0.5]], "relaxed_in": "r²SCAN", "before_relaxation": {"source": "a calculated one from the Alexandria database", "space_group": "P4/mmm", "cell": {"a": 2.971, "c": 10.704}, "sites": [["Ti", "1a", 0, 0, 0], ["Ti", "2g", 0, 0, 0.3165], ["Rh", "2h", 0.5, 0.5, 0.152], ["Au", "1d", 0.5, 0.5, 0.5]]}}, "values": {"formation_energy_eV_per_atom": -0.67, "energy_above_hull_meV_per_atom": 32, "cohesive_energy_eV_per_atom": 5.4, "band_gap_eV": 0.0, "states_at_fermi_level_per_eV_per_atom": 0.77, "unenhanced_sommerfeld_coefficient_mJ_per_K2_per_mol_of_atoms": 1.81, "density_g_per_cm3": 9.74, "volume_Å3_per_atom": 15.53, "magnetic_order": "ferromagnetic", "kind_of_order_is_decided_in_this_method": true, "net_moment_μB_per_formula_unit": 1.86, "formation_energy_with_spin_orbit_eV_per_atom": -0.681, "band_gap_with_spin_orbit_eV": 0.0, "states_at_fermi_level_with_spin_orbit_per_eV_per_atom": 0.75, "dimensions_of_bonding": 3, "is_polar": false, "nearest_neighbours_Å": {"Ti–Rh": 2.63, "Ti–Au": 2.87}, "neighbours": {"Ti1": "8 Rh at 2.63 Å and 6 Ti (4 at 2.95 and 2 at 3.38 Å)", "Ti2": "4 Rh at 2.75 Å, 4 Au at 2.87 Å and 5 Ti (4 at 2.95 and 1 at 3.38 Å)", "Rh": "8 Ti (4 at 2.63 and 4 at 2.75 Å) and 4 Rh at 2.95 Å", "Au": "8 Ti at 2.87 Å and 4 Au at 2.95 Å [cuboctahedron]"}, "shortest_distances_of_other_pairs_Å": {"Rh–Au": 3.75}, "lowest_mixture_of_other_formulas": [{"formula": "TiRh", "space_group": "Cmcm", "share_of_atoms": 0.667, "formation_energy_eV_per_atom": -0.814, "structure_is_by_analogy": true}, {"formula": "TiAu", "space_group": "Pmma", "share_of_atoms": 0.333, "formation_energy_eV_per_atom": -0.478, "structure_is_from": "the Materials Project"}], "energy_above_that_mixture_meV_per_atom": 32}, "run_times": {"relaxation_and_ground_state": ["The learned potential PET-MAD, first guess at the structure, which DFT may not use (6 atoms): 18 s on 4 vCPUs (AMD EPYC).", "Our DFT code, r²SCAN single point, 9 runs: from 8 s (6 atoms, 484 k-points, light settings) to 32 s (12 atoms, 242 k-points, spin-polarised, light settings) on 4 vCPUs (AMD EPYC), summing to 2.7 min.", "Our DFT code, r²SCAN single point, 7 runs (spin-polarised): from 15 s (12 atoms, 256 k-points, light settings) to 46 s (24 atoms, 288 k-points) on 16 vCPUs, summing to 3.1 min.", "Our DFT code, r²SCAN relaxation, 4 runs (spin-polarised): from 13 s (6 atoms, 392 k-points, 6 steps) to 1.9 min (24 atoms, 288 k-points, 6 steps) on 16 vCPUs (AMD EPYC), summing to 4.0 min.", "Our DFT code, r²SCAN single point, 4 runs (12 atoms, 256 k-points, spin-polarised, light settings): 54 to 66 s each on 4 vCPUs (AMD EPYC), summing to 4.1 min.", "Our DFT code, r²SCAN single point with band energies (6 atoms, 1,152 k-points, bands at 238 k-points, spin-polarised): 14 s on 16 vCPUs (AMD EPYC).", "Our DFT code, r²SCAN single point with density of states (6 atoms, 200 k-points, 1,600-point k-mesh for the density of states, spin-polarised): 23 s on 4 vCPUs (AMD EPYC).", "Our DFT code, r²SCAN+SOC single point with density of states (6 atoms, 200 k-points, 1,600-point k-mesh for the density of states): 25 s on 16 vCPUs (AMD EPYC).", "Together these used 2.6 vCPU-hours."]}}